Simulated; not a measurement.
{"formula": "PbO", "space_group": "Fmm2", "property": "one free layer's structure and bands, and the energy to peel it off the crystal", "method": {"name": "r²SCAN+rVV10, with HSE06 for the gap that is marked so", "program": "dft", "known_error": "In our tests its exfoliation energies lay within the wide scatter of measurements for three crystals and 35% under the one measurement for a fourth, the gaps of 11 monolayers were on average a fifth narrower than tunnelling spectra give on a substrate (which itself narrows them), and the ionisation energies of three dichalcogenides were within 0.15 eV of the usual values on a substrate, so that with the narrow gaps their affinities came out 0.4 to 0.6 eV too large, while wide-gap BN's ionisation energy was 1.5 eV too small. Those tests were all without HSE06."}, "notes": ["Here k is in the reciprocal vectors of the layer's cell.", "The layer's other figures leave out spin–orbit coupling.", "The layer was relaxed with about 14 Å of vacuum between its images, keeping its symmetry, and wasn't tested for distortions or unstable vibrations. Its cell is converged to about 0.3% by its stress, with any steps made between relaxations in fixed cells.", "The space group and the ground state are the bulk crystal's, as are the sizes of the errors in the later notes, though their warnings about the method hold for the layer too.", "The remaining notes are on the crystal's structure and ground state.", "The gap in r²SCAN+rVV10 is typically 20 to 30% too narrow, by our tests.", "With spin–orbit coupling a gap in r²SCAN+rVV10 is usually too narrow, so it needn't be nearer the real one than the gap without."], "caution": "Some of these results are doubtful; see the notes after them.", "values": {"exfoliation_energy_meV_per_Å2": 11.9, "exfoliation_energy_meV_per_atom": 36, "exfoliation_energy_from_a_better_stacking_meV_per_Å2": 22.7, "layer_band_gap_eV": 2.92, "layer_gap_is_direct": null, "layer_least_direct_gap_eV": 2.98, "layer_least_direct_gap_at": "a point near k = (0.43, 0)", "layer_band_gap_hse06_eV": 3.47, "layer_band_gap_with_spin_orbit_eV": 2.7, "layer_ionisation_energy_eV": 5.09, "layer_electron_affinity_eV": 2.16, "layer_magnetic_order": "none", "layer_thickness_between_outermost_nuclei_Å": 2.77, "layer_strain_when_freed_percent": {"least": 0.0, "greatest": 0.3}, "layer_spacing_in_the_crystal_Å": 6.89, "shortest_contact_between_layers_Å": 4.12}, "structure": {"free_layer": {"layer_group_in_its_standard_setting": "cm2e", "cell": {"a": 3.512, "b": 3.512, "gamma": 92.26}, "columns": ["element", "x", "y", "height_Å"], "atoms": [["Pb", 0.0092, 0.4908, -1.387], ["Pb", 0.5092, 0.9908, 1.387], ["O", 0.4538, 0.0462, -0.807], ["O", 0.9538, 0.5462, 0.807]], "relaxed_in": "r²SCAN+rVV10"}, "bulk_crystal": {"cell": {"a": 4.869, "b": 13.786, "c": 5.052}, "sites": [["Pb", "8c", 0, 0.1493, 0], ["O", "8c", 0, 0.1909, 0.447]], "relaxed_in": "r²SCAN+rVV10", "starting_structure": "a calculated one from the Open Quantum Materials Database"}}, "ground_state": {"method": "r²SCAN+rVV10", "program": "dft", "energy_above_hull_meV_per_atom": 69, "magnetic_order": "none"}, "notes_on_the_results": {"notes": ["By an estimate from runs of rigid layers, the crystal would gain 10.9 meV/Å² by sliding its layers to another stacking.", "The layer's gap comes out indirect, with its valence top at a point near k = (0.39, 0) and its conduction bottom at a point near k = (0.44, 0), but by under 0.1 eV, too little for the method to settle.", "In HSE06, by the DFT code, at the same positions and without spin–orbit coupling, the layer's gap is 3.47 eV, direct or nearly so. The crystal's gap in HSE06 is 2.71 eV.", "In the DFT code's r²SCAN+rVV10, the layer's gap is 2.70 eV with spin–orbit coupling and 2.92 eV without.", "The shortest contact between the crystal's layers is Pb–Pb, which may be partly a chemical bond, unlike those in the van der Waals crystals of our tests.", "The remaining notes are on the crystal's structure and ground state.", "The crystal lies 69 meV per atom above another structure of this formula, a measured one (COD 9012701) in space group P4/nmm."]}, "run_times": {"this_property": ["r²SCAN+rVV10 single point, 21 runs (4 atoms): from 5 s to 9 s (both of those: 196 k-points) on 4 vCPUs (AMD EPYC), summing to 2.2 min.", "r²SCAN+rVV10 relaxation in a fixed cell, 4 runs (4 atoms, 49 k-points, cell with vacuum): from 7 s (4 steps) to 10 s (5 steps) on 4 vCPUs (AMD EPYC), summing to 34 s.", "r²SCAN+rVV10 single point with band energies, 4 runs (4 atoms, cell with vacuum): from 10 s (49 k-points, bands at 69 k-points) to 15 s (48 k-points, bands at 69 k-points) on 4 vCPUs (AMD EPYC), summing to 46 s.", "HSE06 single point with band energies, 2 runs (4 atoms): 11 s (50 k-points, bands at 5 k-points) and 11 s (135 k-points, bands at 4 k-points) on 16 vCPUs (AMD EPYC).", "r²SCAN+rVV10+SOC single point with band energies (4 atoms, 32 k-points, bands at 15 k-points, cell with vacuum): 16 s on 4 vCPUs (AMD EPYC).", "r²SCAN+rVV10+SOC single point with band energies (4 atoms, 32 k-points, with a search for the band edges over many further k-points, cell with vacuum): 6 s on 16 vCPUs (AMD EPYC).", "Together these used 23 vCPU-minutes."]}}